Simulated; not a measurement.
{"formula": "V8C2N", "space_group": "C2/m", "property": "optical response and colour of a metal", "method": {"name": "r²SCAN", "program": "dft", "known_error": "In our tests on 21 metals, its reflectance near 633 nm missed the measured one by 4 percentage points in the median, but by 19 to 28 in copper, TiN and AuAl₂, and in an earlier test by 38 in VN."}, "notes": ["The spectrum is that of independent particles, without local fields or spin–orbit coupling. The free electrons' damping isn't calculated, but taken as 0.1 eV. The transitions between bands are smeared by 0.1 eV, and their lifetimes, which would smooth peaks and dips, are left out.", "A reflectance is a flat surface's at normal incidence, and the colour is that of its mirror reflection in daylight. They and ε are means over polarisations. The film is free-standing and has that mean ε, and the sunlight is AM1.5G. The sphere is far smaller than the wavelength, and a value for a range is a mean over photon energy.", "The lowest plasmon is taken as the first energy at which ε₁ rises through zero with an ε₂ under 2, or under 5 if that zero is sharp. The strongest peak of energy loss can lie far higher. Over 8 eV ε₁ often grazes zero, so the plasmon can be many eV wide, and another zero could have counted. Its energy hasn't been tested against measurement."], "values": {"unscreened_plasma_energy_of_free_electrons_eV": 3.09, "least_unscreened_plasma_energy_over_polarisations_eV": 2.84, "polarisation_of_plasmon_and_onset": "in the direction in which the crystal conducts best", "lowest_plasmon_eV": 14.71, "interband_onset_eV": null, "reflectance_percent": {"450 nm": 56, "550 nm": 56, "633 nm": 56, "650 nm": 57}, "permittivity_at_633_nm": {"ε1": 4.0, "ε2": 27}, "interband_ε2": {"0.5 eV": 72, "0.75 eV": 58, "1 eV": 45, "1.25 eV": 36, "1.5 eV": 29, "2 eV": 27, "3 eV": 20, "5 eV": 8.5}, "colour_CIELAB": {"L*": 80, "a*": 0, "b*": 0, "C*": 0}, "sunlight_absorbed_by_an_opaque_piece_percent": 40, "daylight_through_a_10_nm_film_percent": 17, "width_of_hyperbolic_range_eV": 0.0, "absorption_of_a_small_sphere_in_water_um2_per_um3": {"400 to 700 nm": 11, "700 to 1350 nm": 4.1}, "mean_interband_ε2_from_800_to_2500_nm": 46}, "structure": {"cell": {"a": 8.829, "b": 6.693, "c": 4.228, "beta": 92.52}, "sites": [["V", "4i", 0.1595, 0, 0.7127], ["V", "4i", 0.3883, 0, 0.2421], ["V", "8j", 0.1181, 0.2077, 0.2405], ["C", "4i", 0.3842, 0, 0.74], ["N", "2a", 0, 0, 0]], "relaxed_in": "r²SCAN", "starting_structure": "a calculated one from the Alexandria database"}, "ground_state": {"method": "r²SCAN", "program": "dft", "energy_above_hull_meV_per_atom": 66, "magnetic_order": "none"}, "notes_on_the_results": {"notes": ["The free electrons' plasma energy is 3.09 eV (3.3 at 5° from c, 3.1 along b and 2.8 nearly perpendicular to the bc plane). The plasmon is given for light polarised in the direction in which the crystal conducts best. That polarisation's ε₁ first rises through zero at 0.53 eV, but with an ε₂ of 79 that is too damped to count as a plasmon. The lowest zero that is sharp, or has little loss, is the plasmon at 14.71 eV.", "For light polarised in the direction in which the crystal conducts best, the ε₂ of the transitions between bands is already over 1 at 0.3 eV, the lowest energy that is looked at, so no onset is given. A clear window, in which it stays under 1 just above the plasmon, is looked for only where the plasmon lies under 5 eV.", "At 633 nm, depending on the polarisation, the reflectance runs from 54 to 58%, a contrast of 4 points.", "The absorption of a small sphere of it in water has no strong, clear peak between 0.5 and 5 eV, but rises to 62 μm² per μm³ by 5 eV. The sphere's plasmon needs ε₁ near −3.5 and a small ε₂.", "From 0.33 eV to 1.04 eV, ε₁ is negative for one polarisation and positive for another, and that is the widest of several such stretches. But to count as hyperbolic it has to be larger in size than ε₂ in both, and no such range is 0.05 eV wide. Within that stretch it comes nearest at 0.78 eV, where ε is −6.8 + 58i at 24° from c and 6.8 + 56i at 22° from a."]}, "run_times": {"this_property": ["r²SCAN single point with independent-particle optics (11 atoms, 490 k-points, 245-point k-mesh for the optics, 142 bands, k·p interpolation between the k-points): 44 s on 16 vCPUs (AMD EPYC)."]}}